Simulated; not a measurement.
{"formula": "SrBi2SnS6", "space_group": "R3", "property": "lattice thermal conductivity", "of": {"temperature_K": 300}, "method": {"name": "the phonons' Boltzmann equation with three-phonon, four-phonon and isotope scattering, and wave-like tunnelling between branches, on forces from r²SCAN+rVV10", "program": "The DFT code, phono3py 4.13 and FourPhonon 1.3, with our own scripts for the force constants", "known_error": "In our test of r²SCAN near 300 K on 7 crystals with such strongly damped phonons, it was typically a factor of 1.4 from the measured value, and mostly too low."}, "notes": ["The crystal is taken as perfectly ordered, and any mixing of its elements on one kind of site, as in a solid solution, would usually lower the conductivity, and greatly if their masses differ widely.", "The conductivity is a mean over directions, for the perfect lattice as it is at 0 K, whether or not that survives to this temperature.", "The force constants were fitted to the forces in 142 randomly displaced supercells, with Born charges found by perturbation theory with r²SCAN.", "The strongest bonds set the cubic forces' share, which says little of a loosely held atom.", "The carriers' medians are weighted by the heat that each mode carries, and that of the free path needn't be the product of the other two. These medians follow whichever modes still carry the heat, so more scattering can raise them.", "Branches are counted from the lowest at each wavevector.", "The phonons' mesh has 1,089 wavevectors, and a listed mode's share of the heat is that of all its equivalent wavevectors together. The modes nearest Γ also stand for the longer waves that the mesh misses, so their shares, and those of the lowest frequencies, depend on the mesh.", "Tunnelling between branches is in the conductivity, and is left out of the shares of the heat and of the medians.", "An element's sites are numbered in the order in which the structure lists them.", "Wavevectors q are in the reciprocal axes of the conventional cell.", "The vibrations are calculated without spin–orbit coupling, which can shift them with such heavy atoms.", "The remaining notes are on the crystal's structure and ground state.", "Without spin–orbit coupling, the gap in r²SCAN+rVV10 of a compound of Pb, Bi or Po can be far wider than the real one, as it is in PbTe and Bi₂Te₃.", "With spin–orbit coupling a gap in r²SCAN+rVV10 is usually too narrow, so it needn't be nearer the real one than the gap without."], "caution": "Some of these results are doubtful; see the notes after them.", "structure": {"cell": {"a": 7.027, "c": 18.532}, "sites": [["Sr", "3a", 0, 0, 0], ["Bi", "3a", 0, 0, 0.2047], ["Bi", "3a", 0, 0, 0.7132], ["Sn", "3a", 0, 0, 0.5136], ["S", "9b", 0.0382, 0.3371, 0.1102], ["S", "9b", 0.0629, 0.6836, 0.272]], "relaxed_in": "r²SCAN+rVV10", "starting_structure": "a calculated one from the Alexandria database"}, "values": {"conductivity_W_per_m_K": 1.3, "conductivity_by_axis_W_per_m_K": {"a": 1.3, "b": 1.3, "c": 1.5}, "isotopically_pure_conductivity_W_per_m_K": 1.3, "conductivity_in_100_nm_grains_W_per_m_K": 1.1, "conductivity_by_axis_within_one_100_nm_grain_W_per_m_K": {"a": 1.0, "b": 1.0, "c": 1.2}, "frequency_below_which_heat_is_carried_in_100_nm_grains_cm-1": {"50%": 35, "90%": 109}, "percent_of_heat_by_the_lowest_three_branches_in_100_nm_grains": 62, "lattice_thermal_diffusivity_mm2_per_s": 0.9, "isochoric_heat_capacity_MJ_per_m3_K": 1.47, "heat_carriers": {"median_free_path_nm": 19, "median_speed_km_per_s": 1.7, "median_lifetime_ps": 10, "percent_of_heat_capacity_that_carries_half_the_heat": 0.95}, "frequency_below_which_heat_is_carried_cm-1": {"50%": 30, "90%": 101}, "percent_of_heat_by_frequency_cm-1": {"0 to 20": 29, "20 to 40": 37, "40 to 60": 9, "60 to 80": 6, "80 to 100": 10, "100 to 120": 4, "120 to 140": 2, "over 140": 5}, "percent_of_heat_by_branch": {"1": 22, "2": 29, "3": 19, "4": 2, "5": 2, "6": 4, "7 to 30": 23}, "modes_that_carry_the_most_heat": [{"branch": 3, "at": "q = (1/11, 0, 0)", "equivalent_wavevectors": 6, "frequency_cm-1": 19, "speed_km_per_s": 3.9, "lifetime_ps": 22, "percent_of_heat": 4.5}, {"branch": 2, "at": "q = (1/11, 0, 0)", "equivalent_wavevectors": 6, "frequency_cm-1": 11, "speed_km_per_s": 2.1, "lifetime_ps": 64, "percent_of_heat": 4.0}, {"branch": 1, "at": "q = (1/11, 0, 0)", "equivalent_wavevectors": 6, "frequency_cm-1": 8, "speed_km_per_s": 1.7, "lifetime_ps": 84, "percent_of_heat": 3.1}, {"branch": 2, "at": "q = (0, 1/11, 1/3)", "equivalent_wavevectors": 6, "frequency_cm-1": 14, "speed_km_per_s": 2.0, "lifetime_ps": 47, "percent_of_heat": 2.7}, {"branch": 3, "at": "q = (0, 0, 1/3)", "equivalent_wavevectors": 2, "frequency_cm-1": 22, "speed_km_per_s": 3.5, "lifetime_ps": 34, "percent_of_heat": 2.6}, {"branch": 3, "at": "q = (0, 1/11, 1/3)", "equivalent_wavevectors": 6, "frequency_cm-1": 31, "speed_km_per_s": 3.6, "lifetime_ps": 14, "percent_of_heat": 2.5}, {"branch": 3, "at": "q = (1/11, 0, 1/3)", "equivalent_wavevectors": 6, "frequency_cm-1": 30, "speed_km_per_s": 3.6, "lifetime_ps": 13, "percent_of_heat": 2.4}, {"branch": 1, "at": "q = (0, 1/11, 1/3)", "equivalent_wavevectors": 6, "frequency_cm-1": 13, "speed_km_per_s": 1.7, "lifetime_ps": 45, "percent_of_heat": 1.8}], "heat_capacity_weighted_anharmonic_linewidth_percent_of_frequency": 4.8, "cubic_forces_at_classical_thermal_displacements_percent_of_harmonic": 20, "four_phonon_percent_of_heat_carrying_phonons_scattering": 9, "tunnelling_percent_of_conductivity": 22}, "ground_state": {"method": "r²SCAN+rVV10", "program": "dft", "energy_above_hull_meV_per_atom": 90, "magnetic_order": "none"}, "notes_on_the_results": {"notes": ["The conductivity would be 8% higher without four-phonon scattering, and 1% lower in the relaxation-time approximation.", "Our own correction for the longest sound waves, which phono3py's mesh samples poorly, gives 10% of the conductivity.", "The grains' walls are taken to scatter every phonon. The conductivity in grains includes 0.29 W/(m K) of tunnelling, which was calculated again with the walls' scattering added to the modes' widths. The values by axis within one grain include tunnelling.", "Tunnelling isn't calculated again for the mean values without four-phonon scattering and with one isotope of each element, but is held at 0.29 W/(m K).", "By the fitted force constants, the lowest optical mode at Γ is 53 cm⁻¹, moving the atoms mostly perpendicular to c, with 78% of its kinetic energy on Bi (47% on Bi2 and 31% on Bi1) and 10% on Sn; and the lowest mode of the waves that double the cell, at q = (1/2, 0, 1/2), is 25 cm⁻¹, with 42% of its kinetic energy on Bi (24% on Bi2 and 18% on Bi1), 32% on S (22% on S2 and 10% on S1), 14% on Sr and 11% on Sn. Under 40 cm⁻¹ the fit can be off by tens of cm⁻¹, and can hide a weak instability. A mode can be low because its atoms are heavy, so these shares needn't show which atom is held most loosely.", "At 300 K its phonons are strongly damped. Heat then also shifts their frequencies, which is left out, and can change the value by a third or more.", "A separate calculation of its harmonic spectrum, by frozen waves, found no imaginary mode at its own wavevectors."]}, "run_times": {"this_property": ["Drawing of randomly displaced supercells: 1 s on 4 vCPUs (AMD EPYC).", "r²SCAN+rVV10 single point, 146 runs: from 6 s (30 atoms, 9 k-points) to 28 s (50 atoms, 12 k-points) on 16 vCPUs (AMD EPYC), summing to 28 min.", "r²SCAN DFPT permittivity and Born charges with their ground state (10 atoms, 4×4×4 k-mesh, further k-points of its own for the field's response): 20 s on 16 vCPUs (AMD EPYC).", "phono3py and FourPhonon, phonon Boltzmann transport with three-phonon scattering and randomly sampled four-phonon processes, after a fit of force constants to given forces (10 atoms, 1,089 three-phonon q-points): 3.9 min on 16 vCPUs (AMD EPYC).", "Together these used 8.7 vCPU-hours."]}}